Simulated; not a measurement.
{"formula": "Ag4Au3Ge", "space_group": "Immm", "property": "orbital make-up of the electronic states", "method": {"name": "r²SCAN, with Löwdin's projections of the states", "program": "our DFT code", "known_error": "In our tests on 61 crystals, our DFT code and VASP agreed within 0.05 eV on a centre and 1 point on a share nine times in ten, but another choice of orbitals often changes a share by 10 to 60% of itself, and typically moves a centre by 0.1 eV, or by 0.3 for an early metal's d and 0.7 for a metal's p."}, "notes": ["Our DFT code projects the states on free atoms' orbitals, made orthogonal by Löwdin's method, and our own script averages over energy, so counts and shares are approximate.", "A shell's centre is the mean energy of the middle 80% of its filled states, over all its element's atoms, and its marks are the means around their 10% and 90% points. Its count includes its share of the bonds, so a formally empty shell has one too.", "Energies are from the Fermi level, and states are counted down to −12 eV, or −17 for Ge 4s and Ge 4p. A shell may have gaps between its marks, so its centre is a mean and needn't be a level. Weight in a distant band can pull a mark far out, and the centre too.", "Densities of states are of both spins, and are converged to about 5%, except beside narrow peaks and in dips. Those at the Fermi level are averaged over about 0.1 eV, so beside a steep edge they take in its tail.", "These states are calculated without spin–orbit coupling, which would split Au 5d."], "caution": "Some of these results are doubtful; see the notes after them.", "values": {"filled_shells": {"Ag 4d": {"electrons_per_atom": 9.9, "centre_eV": -4.7, "lower_mark_eV": -6.1, "upper_mark_eV": -3.2}, "Au 5d": {"electrons_per_atom": 9.8, "centre_eV": -4.38, "lower_mark_eV": -6.2, "upper_mark_eV": -2.7}, "Ge 4s": {"electrons_per_atom": 1.8, "centre_eV": -8.06, "lower_mark_eV": -10.2, "upper_mark_eV": -1.6}, "Ge 4p": {"electrons_per_atom": 3.0, "centre_eV": -3.58, "lower_mark_eV": -6.8, "upper_mark_eV": -0.4}}, "states_at_the_fermi_level_per_eV_per_atom": 0.3, "mean_states_per_eV_per_atom_in_ranges_from_the_fermi_level": {"−1.5 to 0 eV": 0.31, "−0.3 to 0 eV": 0.32, "0 to 0.3 eV": 0.27, "0 to 1.5 eV": 0.25}, "shares_at_the_fermi_level_percent": {"Ge 4p": 27, "Au 5d": 11, "Ag 4d": 9, "Ge 4s": 4, "the rest": 50}, "states_at_the_fermi_level_per_eV_per_atom_of_its_element": {"Ag 4d": 0.052, "Au 5d": 0.087, "Ge 4s": 0.088, "Ge 4p": 0.64}}, "structure": {"cell": {"a": 4.827, "b": 4.82, "c": 12.087}, "sites": [["Ag", "4i", 0, 0, 0.2491], ["Ag", "4j", 0.5, 0, 0.1236], ["Au", "2a", 0, 0, 0], ["Au", "4j", 0.5, 0, 0.3753], ["Ge", "2c", 0.5, 0.5, 0]], "relaxed_in": "r²SCAN", "starting_structure": "a calculated one from the Alexandria database"}, "ground_state": {"method": "r²SCAN", "program": "our DFT code", "energy_above_hull_meV_per_atom": 115, "magnetic_order": "none"}, "notes_on_the_results": {"notes": ["Within 1.5 eV of the Fermi level the density of states, per eV and atom and averaged over about 0.1 eV, is highest (0.39) at the lower end of that range. Within 1.5 eV of the Fermi level it is lowest (0.24) at +0.75 eV.", "The rest of the states lies in shells that aren't named, such as most elements' outer s, or in no orbital, as between the atoms. At the Fermi level it is so large that the named shells are a poor description. Most metals' empty p shells aren't projected on, so their neighbours' counts and shares take in part of that weight."]}, "run_times": {"this_property": ["Our DFT code, r²SCAN single point with density of states (8 atoms, 8×8×8 k-mesh, 15×15×15 k-mesh for the density of states): 34 s on 16 vCPUs (AMD EPYC)."]}}